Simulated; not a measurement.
{"material": "amorphous SiO₂/largely crystalline HfO₂ with an oxide layer of 50% La and 50% W, at 10.9×10¹⁴ cations/cm²", "family": "thinner and thicker dipole layers between amorphous silica and largely crystalline hafnia", "design": {"dopant": "W", "codopant": "La", "share": 50, "cations": 12}, "added_cations_1e14_per_cm2": {"La": 5.44, "W": 5.44}, "method": "Learned potentials made this structure. NEP89 quenched the two films, and PET-MAD relaxed them, and then, with every mass set to 25 u, melted the middle of the stack at 5000 K, held it at 3200 K for 4.5 ps, cooled it to 1400 K in 9 ps and then to 100 K, and relaxed it. r²SCAN at 500 eV (PAW, Γ point, dipole correction) then relaxed it for up to 12 steps, towards 0.12 eV/Å. Atoms tagged 0 stayed where the potentials put them, and those tagged 2 moved as one body. The undoped stacks' and crystalline oxides' values were calculated beforehand in the DFT code, with the same PAW files. A threshold shift is the vacuum step of a blank, which is the same stack with a layer of HfO₂, less this stack's. The blank's layer has as many cations as this one. What HSE06 adds to the blank is taken from a blank with eight. No cell was tested for whether bonds still join the silica to the hafnia.", "check_against_measurements": "At this dose the method failed its check. With La, Al and Y, mean shifts from the blank were 0.37 V off, where predicting no shift gives 0.29, though the three came out in the measured order. From the stack with no layer, which wasn't the check's zero, they were 0.20 V off. The measured values were interpolated or scaled from other doses, and the other elements and quantities are unchecked at this one. Measured with La alone, in other stacks: −55 mV for each 10¹⁴/cm² (Suarez-Segovia et al., IEEE Electron Device Letters), and −0.35 V from a cap of unknown dose (Sato et al., VLSI Symposium 2008). No measured shift was compared for W.", "limits": "There is no silicon channel, gate metal or fixed charge, and the layer was put at the interface by hand. The potentials have no explicit long-range electrostatics. PET-MAD's energies favour large dipoles more than r²SCAN's do, so it probably exaggerates differences between layers. The slab's free faces can set its gap. The melt's height is fixed by an assumed volume for each oxide, which the added thickness mostly repeats.", "note": "This is one small glass. Its step scatters from glass to glass by 0.6 to 1.2 V, depending on the layer, so only the mean of many is a prediction. A state's shares are as the DFT code divides it among the atoms, and another division would give other shares.", "zero_of_the_shifts": "The blank only adds HfO₂ to HfO₂, which should shift nothing, yet its vacuum step lies 0.41 ± 0.05 V from that of the stack with no layer, for an unknown cause. So the zero of these shifts is unsure by about that much, and those from the blank were mostly more negative than the measured ones.", "threshold_shift_of_all_cells_V": {"mean": -0.725, "standard_error": 0.071, "cells": 125, "mean_from_the_stack_with_no_layer": -0.318}, "r2SCAN": {"vacuum_step_hafnia_less_silica_eV": -0.248, "slab_gap_eV": 2.725, "highest_filled_state_shares": {"O": 0.96, "Si": 0.0, "Hf": 0.04, "W": 0.0, "La": 0.0}, "lowest_empty_state_shares": {"O": 0.39, "Si": 0.0, "Hf": 0.02, "W": 0.57, "La": 0.02}, "threshold_shift_V": -1.221, "largest_force_left_eV_per_angstrom": 0.259, "dopants": {"La": {"effective_coordination_number": 5.36, "oxygen_bond_angstrom": 2.425, "share_of_its_oxygens_on_Si": 0.27, "share_of_its_oxygens_on_Hf": 0.3}, "W": {"effective_coordination_number": 4.39, "oxygen_bond_angstrom": 1.829, "share_of_its_oxygens_on_Si": 0.08, "share_of_its_oxygens_on_Hf": 0.27}}, "Si_O_Si_bridges": 44, "oxygens_on_one_Si": 8, "O_O_bonds": 0}, "structure_from_the_learned_potentials": {"cell_angstrom": [10.5, 10.5, 32.0], "elements": "O O Si O O O O O O O Si O O O Si Si O O Si Si O O Si Si O O Si O Si Si O Si Si Si Si Si O Si Si O Si O Si O O O O O Si O O O O O O Si O O O O O O O Si O O Si O O O O O O Hf Hf Hf O O O Hf O O O O O Hf O O O Hf Hf Hf O O O Hf O O O O O Hf O O O O O O O Hf O O O O Hf O Hf O O Hf Hf O O O Hf O O O O O Hf O Hf Hf Hf Hf O Hf O O O Hf O Hf W La W O La O O O La O O O W O O O O O O O O O O O La O La La W O O O W O O O W O O", "tags": "101000101101001011110110100000111000111111111010111100001000001000010111221122212111221111121222212112122121221211111212211122222221111211122221111111111111111111111111111111111111111", "positions_angstrom": [[8.713, 8.505, 10.221], [10.096, 2.97, 6.194], [0.743, 9.941, 11.555], [10.276, 7.886, 8.317], [8.275, 9.634, 7.674], [0.673, 5.413, 7.436], [8.158, 4.424, 10.515], [6.567, 9.819, 5.529], [0.991, 6.158, 9.875], [2.81, 2.099, 16.332], [7.968, 6.648, 6.543], [8.81, 3.618, 12.974], [10.433, 0.871, 7.739], [6.603, 4.826, 8.535], [6.005, 6.866, 12.123], [10.237, 1.318, 6.184], [6.509, 3.176, 14.219], [0.308, 0.147, 15.064], [6.66, 1.646, 10.67], [1.827, 5.249, 10.968], [8.426, 7.992, 5.687], [3.532, 1.823, 11.208], [7.711, 2.453, 13.464], [3.906, 7.888, 8.093], [2.715, 6.191, 11.866], [9.047, 0.356, 5.56], [1.273, 0.52, 8.57], [5.052, 3.951, 6.714], [8.095, 9.594, 6.061], [8.754, 8.41, 8.626], [5.916, 3.114, 10.582], [5.118, 9.39, 10.673], [3.132, 2.592, 9.833], [2.573, 0.771, 6.03], [4.541, 2.48, 7.164], [5.128, 10.182, 6.194], [0.867, 8.366, 11.832], [10.294, 3.315, 12.378], [10.167, 0.901, 13.826], [4.923, 3.72, 19.144], [6.552, 4.554, 10.142], [6.071, 8.263, 11.284], [3.432, 0.728, 12.372], [2.683, 4.098, 10.228], [8.697, 5.671, 15.008], [2.347, 10.496, 7.465], [7.152, 1.553, 12.204], [4.578, 6.407, 7.944], [8.952, 3.096, 9.909], [10.095, 2.606, 10.932], [5.809, 5.703, 10.967], [7.933, 1.861, 9.67], [7.896, 7.128, 8.112], [5.435, 1.147, 6.876], [3.135, 2.264, 6.368], [9.962, 4.317, 7.156], [6.205, 8.565, 15.488], [4.354, 2.448, 8.771], [2.32, 7.533, 7.854], [6.473, 6.124, 6.186], [8.878, 5.3, 6.433], [1.109, 0.936, 5.349], [4.17, 8.666, 9.543], [0.96, 6.769, 8.33], [9.624, 3.639, 8.603], [4.681, 8.892, 7.079], [5.628, 5.337, 7.337], [1.851, 1.922, 9.146], [3.78, 10.468, 5.27], [9.982, 0.054, 12.399], [1.955, 0.101, 12.472], [0.93, 10.201, 9.944], [5.74, 5.606, 24.719], [6.995, 2.104, 26.301], [0.042, 0.582, 21.009], [2.912, 9.191, 22.653], [8.463, 5.608, 24.906], [5.741, 2.105, 24.718], [5.703, 0.356, 26.675], [0.176, 7.293, 21.382], [5.701, 7.361, 26.675], [5.449, 1.937, 16.568], [6.849, 7.335, 22.84], [1.367, 2.362, 20.956], [0.448, 3.857, 26.667], [9.579, 7.357, 25.194], [4.005, 2.251, 21.114], [1.61, 7.49, 22.783], [2.062, 8.556, 20.515], [7.9, 1.958, 22.67], [0.129, 3.87, 21.627], [6.997, 9.103, 26.301], [9.145, 0.306, 23.088], [3.215, 2.107, 24.915], [5.743, 9.102, 24.717], [9.578, 3.857, 25.192], [0.449, 0.356, 26.668], [9.319, 7.318, 22.958], [8.465, 9.106, 24.907], [9.221, 3.89, 23.128], [0.607, 4.693, 11.995], [4.327, 7.359, 25.205], [3.846, 0.44, 23.227], [8.144, 7.355, 26.724], [2.89, 3.857, 26.727], [1.568, 3.826, 23.019], [5.702, 3.859, 26.676], [4.07, 7.317, 23.095], [8.142, 3.857, 26.719], [1.74, 9.106, 26.3], [4.044, 3.903, 23.05], [0.448, 7.356, 26.668], [6.552, 5.681, 20.88], [7.023, 8.56, 20.694], [2.662, 5.626, 22.736], [1.266, 5.525, 21.204], [5.778, 10.064, 20.071], [0.491, 5.601, 24.711], [4.566, 9.256, 21.523], [1.741, 5.604, 26.299], [6.996, 5.607, 26.3], [1.567, 9.084, 17.828], [9.298, 2.181, 21.247], [4.816, 8.058, 19.357], [9.578, 0.358, 25.195], [3.213, 9.109, 24.915], [2.889, 0.357, 26.73], [3.213, 5.608, 24.913], [0.488, 2.105, 24.713], [8.144, 0.355, 26.722], [4.329, 0.358, 25.206], [3.692, 10.383, 19.172], [5.137, 4.0, 21.128], [5.34, 7.316, 21.409], [7.84, 5.538, 22.599], [4.329, 3.859, 25.203], [6.935, 0.411, 21.76], [2.743, 2.083, 22.64], [7.756, 3.45, 19.446], [0.49, 9.102, 24.713], [8.461, 2.106, 24.906], [1.742, 2.106, 26.299], [2.887, 7.357, 26.728], [8.058, 9.058, 22.413], [10.043, 6.597, 15.669], [9.435, 6.965, 11.735], [4.235, 2.398, 15.364], [9.83, 5.498, 17.297], [6.359, 5.429, 15.005], [0.397, 6.982, 14.094], [1.381, 6.291, 16.377], [6.334, 6.637, 17.334], [2.665, 7.724, 13.365], [0.317, 0.616, 19.096], [1.592, 0.205, 22.241], [3.932, 8.539, 17.009], [5.734, 8.341, 17.14], [4.196, 4.145, 15.192], [9.223, 5.523, 21.106], [9.693, 9.145, 21.114], [10.487, 6.898, 19.266], [2.625, 6.729, 18.649], [4.905, 6.824, 13.309], [7.44, 6.601, 12.816], [1.381, 4.204, 18.68], [3.993, 5.687, 21.179], [6.926, 4.111, 17.073], [6.794, 3.645, 22.339], [9.948, 10.364, 17.173], [4.219, 9.841, 11.983], [3.111, 2.285, 18.962], [7.938, 5.683, 18.868], [1.099, 5.874, 18.209], [8.162, 1.569, 17.472], [6.661, 9.533, 18.132], [5.946, 1.364, 19.172], [2.922, 8.73, 18.89], [3.958, 1.344, 13.783], [9.405, 8.1, 16.33], [0.511, 2.289, 13.39], [6.892, 2.601, 18.129], [8.664, 1.4, 14.274], [5.877, 0.276, 10.232]]}, "structure_after_r2SCAN": {"cell_angstrom": [10.5, 10.5, 32.0], "elements": "O O Si O O O O O O O Si O O O Si Si O O Si Si O O Si Si O O Si O Si Si O Si Si Si Si Si O Si Si O Si O Si O O O O O Si O O O O O O Si O O O O O O O Si O O Si O O O O O O Hf Hf Hf O O O Hf O O O O O Hf O O O Hf Hf Hf O O O Hf O O O O O Hf O O O O O O O Hf O O O O Hf O Hf O O Hf Hf O O O Hf O O O O O Hf O Hf Hf Hf Hf O Hf O O O Hf O Hf W La W O La O O O La O O O W O O O O O O O O O O O La O La La W O O O W O O O W O O", "tags": "101000101101001011110110100000111000111111111010111100001000001000010111221122212111221111121222212112122121221211111212211122222221111211122221111111111111111111111111111111111111111", "positions_angstrom": [[8.727, 8.555, 10.207], [10.096, 2.97, 6.194], [0.951, 9.932, 11.51], [10.276, 7.886, 8.317], [8.275, 9.634, 7.674], [0.673, 5.413, 7.436], [8.138, 4.37, 10.495], [6.567, 9.819, 5.529], [1.007, 6.18, 9.898], [3.088, 2.124, 16.051], [7.968, 6.648, 6.543], [8.62, 3.426, 12.931], [10.433, 0.871, 7.739], [6.603, 4.826, 8.535], [6.107, 6.902, 12.026], [10.237, 1.318, 6.184], [6.441, 2.799, 14.138], [0.355, -0.007, 14.913], [6.579, 1.609, 10.513], [1.742, 5.185, 11.006], [8.426, 7.992, 5.687], [3.627, 1.865, 11.157], [7.646, 2.134, 13.327], [3.906, 7.888, 8.093], [2.613, 5.97, 12.057], [9.047, 0.356, 5.56], [1.273, 0.52, 8.57], [5.052, 3.951, 6.714], [8.095, 9.594, 6.061], [8.754, 8.41, 8.626], [5.9, 3.113, 10.584], [5.11, 9.385, 10.607], [3.121, 2.607, 9.819], [2.573, 0.771, 6.03], [4.541, 2.48, 7.164], [5.128, 10.182, 6.194], [1.275, 8.394, 11.742], [10.133, 3.224, 12.324], [10.166, 0.734, 13.703], [5.693, 3.664, 18.705], [6.551, 4.542, 10.136], [6.116, 8.296, 11.196], [3.526, 0.765, 12.312], [2.624, 4.095, 10.199], [9.08, 5.555, 14.69], [2.347, 10.496, 7.465], [7.086, 1.342, 12.02], [4.578, 6.407, 7.944], [8.882, 3.048, 9.848], [9.953, 2.466, 10.898], [5.806, 5.712, 10.931], [7.825, 1.871, 9.493], [7.896, 7.128, 8.112], [5.435, 1.147, 6.876], [3.135, 2.264, 6.368], [9.962, 4.317, 7.156], [7.008, 8.89, 15.045], [4.354, 2.448, 8.771], [2.32, 7.533, 7.854], [6.473, 6.124, 6.186], [8.878, 5.3, 6.433], [1.109, 0.936, 5.349], [4.14, 8.625, 9.536], [0.96, 6.769, 8.33], [9.624, 3.639, 8.603], [4.681, 8.892, 7.079], [5.628, 5.337, 7.337], [1.842, 1.921, 9.146], [3.78, 10.468, 5.27], [10.074, -0.168, 12.3], [1.994, 0.319, 12.398], [0.991, 10.155, 9.893], [6.434, 5.534, 24.209], [7.688, 2.032, 25.79], [0.639, 0.514, 20.621], [3.601, 9.115, 22.169], [9.157, 5.536, 24.396], [6.434, 2.033, 24.208], [6.396, 0.283, 26.165], [0.875, 7.218, 20.885], [6.395, 7.289, 26.165], [5.63, 2.004, 16.558], [7.518, 7.267, 22.355], [1.968, 2.251, 20.457], [1.142, 3.785, 26.157], [10.273, 7.284, 24.684], [4.619, 2.236, 20.636], [2.29, 7.417, 22.281], [2.787, 8.461, 19.988], [8.547, 1.88, 22.22], [0.788, 3.804, 21.11], [7.691, 9.031, 25.79], [9.872, 0.237, 22.566], [3.909, 2.035, 24.405], [6.437, 9.029, 24.207], [10.271, 3.784, 24.682], [1.142, 0.284, 26.158], [10.005, 7.215, 22.472], [9.158, 9.033, 24.397], [9.912, 3.859, 22.623], [0.431, 4.606, 11.916], [5.021, 7.287, 24.695], [4.516, 0.377, 22.72], [8.838, 7.282, 26.214], [3.583, 3.784, 26.217], [2.236, 3.743, 22.498], [6.395, 3.787, 26.166], [4.749, 7.238, 22.59], [8.836, 3.784, 26.209], [2.433, 9.033, 25.79], [4.728, 3.85, 22.566], [1.141, 7.284, 26.158], [7.23, 5.619, 20.403], [7.729, 8.474, 20.204], [3.339, 5.549, 22.236], [1.951, 5.444, 20.712], [6.471, 10.011, 19.643], [1.184, 5.528, 24.201], [5.249, 9.176, 21.049], [2.435, 5.532, 25.789], [7.69, 5.534, 25.79], [2.233, 9.117, 17.369], [9.902, 2.132, 20.784], [5.542, 8.062, 18.831], [10.272, 0.285, 24.684], [3.906, 9.037, 24.405], [3.582, 0.285, 26.22], [3.907, 5.536, 24.403], [1.181, 2.032, 24.203], [8.838, 0.283, 26.212], [5.022, 0.285, 24.696], [4.388, 10.37, 18.715], [5.815, 3.929, 20.706], [6.01, 7.249, 20.907], [8.548, 5.492, 22.099], [5.023, 3.787, 24.693], [7.605, 0.278, 21.388], [3.371, 1.988, 22.145], [8.478, 3.542, 18.955], [1.183, 9.03, 24.203], [9.154, 2.034, 24.396], [2.435, 2.034, 25.789], [3.581, 7.284, 26.218], [8.737, 8.961, 21.942], [10.336, 6.513, 15.453], [9.625, 7.21, 11.794], [4.571, 2.448, 15.17], [10.512, 5.276, 16.898], [6.698, 5.257, 14.685], [0.442, 7.285, 13.91], [1.841, 6.394, 15.796], [6.877, 6.717, 16.698], [2.826, 7.608, 13.484], [0.695, 0.461, 18.703], [2.28, 0.111, 21.727], [4.637, 8.705, 16.467], [6.43, 8.474, 16.614], [4.475, 4.206, 15.05], [9.902, 5.503, 20.574], [10.36, 9.03, 20.643], [11.285, 6.831, 18.749], [3.399, 6.732, 17.953], [5.074, 6.848, 13.265], [7.564, 6.586, 12.646], [2.238, 4.211, 18.099], [4.675, 5.615, 20.677], [7.396, 4.17, 16.665], [7.481, 3.572, 21.862], [10.004, 10.246, 17.005], [4.225, 9.842, 11.905], [3.756, 2.217, 18.471], [8.53, 5.78, 18.385], [1.856, 5.862, 17.647], [8.528, 1.637, 16.971], [7.421, 9.563, 17.714], [6.732, 1.368, 18.975], [3.607, 8.727, 18.365], [4.165, 1.314, 13.674], [9.581, 7.793, 16.411], [0.365, 2.21, 13.335], [7.386, 2.707, 17.813], [8.606, 1.079, 14.079], [5.79, 0.258, 10.037]]}, "run_times": ["melt and quench of 2 cells with the learned potential PET-MAD, 64 runs (183 atoms): 2,870 to 6,989 s each on 4 vCPUs (AMD EPYC, Intel Xeon).", "r²SCAN relaxation, 127 runs (183 atoms): 169 to 1,057 s each on 16 vCPUs (AMD EPYC, Intel Xeon).", "HSE06 single point, 3 runs (183 atoms): 567 to 1,254 s each on 16 vCPUs (AMD EPYC, Intel Xeon)."]}